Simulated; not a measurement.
{"formula": "As2Te2S", "space_group": "R-3m", "property": "relaxed structure and formation energy", "method": {"name": "r²SCAN+rVV10", "program": "dft", "known_error": "On layered crystals in our tests, it missed measured formation enthalpies by 0.08 eV per atom and volumes by 1.9% on average. Its competing phases and elements may have used any of our builds. Put on one zero, their energies agreed within 0.13 meV per atom in nine of ten, but about one magnetic run in fifty ended in another state."}, "notes": ["A learned potential took the relaxation's first steps, and DFT finished it. No distortion of lower symmetry was looked for, except any that an order of spins or orbitals brings, so the crystal may be unstable against one.", "The values with spin–orbit coupling rest on a further run, with no atom moved. All the others leave it out.", "The hull is built from a list of measured and predicted phases of these elements, in the same method. Most of those were relaxed by a learned potential and then loosely by DFT, which in a few left the potential's cell as it was.", "The formation energy is relative to grey As, trigonal Te and orthorhombic S₈.", "Our list of phases has no other structure of this formula, so none was compared.", "Without spin–orbit coupling, a narrow gap in r²SCAN+rVV10 of a compound of Sb, Te, Hg or Tl can be too wide as well as too narrow.", "With spin–orbit coupling a gap in r²SCAN+rVV10 is usually too narrow, so it needn't be nearer the real one than the gap without."], "values": {"formation_energy_eV_per_atom": -0.038, "energy_above_hull_meV_per_atom": 31, "cohesive_energy_eV_per_atom": 2.88, "band_gap_eV": 0.76, "gap_is_direct": false, "least_direct_gap_eV": 0.81, "density_g_per_cm3": 5.66, "volume_Å3_per_atom": 25.63, "magnetic_order": "none", "formation_energy_with_spin_orbit_eV_per_atom": -0.034, "band_gap_with_spin_orbit_eV": 0.58, "least_direct_gap_with_spin_orbit_eV": 0.59, "dimensions_of_bonding": 2, "is_polar": false, "nearest_neighbours_Å": {"As–S": 2.74, "As–Te": 2.78}, "neighbours": {"As": "3 S at 2.74 Å and 3 Te at 2.78 Å", "Te": "3 As at 2.78 Å", "S": "6 As at 2.74 Å"}, "lowest_mixture_of_other_formulas": [{"formula": "As2Te3", "space_group": "C2/m", "share_of_atoms": 0.5, "formation_energy_eV_per_atom": -0.007, "structure_is_from": "the Materials Project"}, {"formula": "As4S4", "space_group": "P2_1/c", "share_of_atoms": 0.4, "formation_energy_eV_per_atom": -0.163, "structure_is_from": "the Materials Project"}, {"formula": "Te", "share_of_atoms": 0.1}], "energy_above_that_mixture_meV_per_atom": 31}, "structure": {"cell": {"a": 3.903, "c": 29.137}, "sites": [["As", "6c", 0, 0, 0.3868], ["Te", "6c", 0, 0, 0.224], ["S", "3a", 0, 0, 0]], "relaxed_in": "r²SCAN+rVV10", "before_relaxation": {"source": "a calculated one from the Alexandria database", "space_group": "R-3m", "cell": {"a": 3.937, "c": 30.095}, "sites": [["As", "6c", 0, 0, 0.3854], ["Te", "6c", 0, 0, 0.2266], ["S", "3a", 0, 0, 0]]}}, "notes_on_the_results": {"notes": ["Through its 3 As, Te shares corners with 6 Te (Te–As–Te 89°). That count leaves out S.", "The strongest bonds, judged by their lengths, form layers, and the shortest contact between those is Te–Te at 4.03 Å.", "No moments survive from a start with parallel spins.", "The band gap is indirect, from a point near k = (0.2, 0.02, 1.5) to Γ. The least direct gap lies at Γ. Here k is in the reciprocal axes of the conventional cell."]}, "run_times": {"relaxation_and_ground_state": ["The learned potential PET-MAD, first guess at the structure, which DFT may not use (5 atoms): 12 s on 4 vCPUs (Intel Xeon).", "r²SCAN+rVV10 single point, 2 runs (5 atoms, 100 k-points): 4 s (spin-polarised) and 4 s on 4 vCPUs.", "r²SCAN+rVV10 relaxation (5 atoms, 169 k-points, 6 steps): 5 s on 16 vCPUs (Intel Xeon).", "r²SCAN+rVV10 relaxation (5 atoms, 432 k-points, 5 steps): 23 s on 4 vCPUs (Intel Xeon Platinum 8259CL).", "r²SCAN+rVV10 single point with band energies (5 atoms, 242 k-points, bands at 105 k-points): 4 s on 16 vCPUs (AMD EPYC).", "r²SCAN+rVV10 single point with band energies, 2 runs (5 atoms, 242 k-points): 6 s (bands at 65 k-points) and 8 s (bands at 38 k-points) on 4 vCPUs (Intel Xeon 6975P-C).", "r²SCAN+rVV10+SOC single point with band energies (5 atoms, 100 k-points, bands at 11 k-points): 12 s on 4 vCPUs (AMD EPYC 9R45).", "r²SCAN+rVV10+SOC single point with band energies (5 atoms, 100 k-points, with a search for the band edges over many further k-points): 9 s on 16 vCPUs (Intel Xeon).", "Together these used 9.4 vCPU-minutes."]}}